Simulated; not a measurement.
{"formula": "RbBe2(BO3)F2", "space_group": "R-3c", "property": "vacancy", "of": {"defect": "F vacancy", "charge": 0}, "method": {"name": "r²SCAN supercell, relaxed in a fixed cell", "program": "dft", "known_error": "In 25 pure metals the vacancy's energy was 0.3 eV from the measured one on average and up to 1.1 eV off, and five vacancies other than O's in compounds with a gap were 0.2 to 1.1 eV too low; no alloy or metallic compound was checked, and of magnetic compounds only two oxides, whose O vacancies were 0.3 and 0.9 eV too high."}, "notes": ["It is in a supercell of 126 atoms that repeats every 11.8 Å.", "In the compound the chemical potential of F is at most its element's, and wherever it is lower, the vacancy costs less by as much.", "Only the neutral defect was calculated, though in a crystal with a gap a charged one may cost less.", "The remaining notes are on the crystal's structure and ground state.", "The gap in r²SCAN is typically 20 to 30% too narrow, by our tests."], "structure": {"cell": {"a": 4.442, "c": 39.535}, "sites": [["Rb", "6b", 0, 0, 0], ["Be", "12c", 0, 0, 0.0976], ["B", "6a", 0, 0, 0.25], ["O", "18e", 0.3087, 0, 0.25], ["F", "12c", 0, 0, 0.1362]], "relaxed_in": "r²SCAN", "starting_structure": "a calculated one from the Open Quantum Materials Database"}, "values": {"formation_energy_with_its_atom_put_in_its_element_eV": 7.01, "the_same_with_no_atom_moved_eV": 7.02, "element_as": "F₂ molecules", "change_of_net_moment_muB": 1.0}, "ground_state": {"method": "r²SCAN", "program": "dft", "energy_above_hull_meV_per_atom": 0, "magnetic_order": "none"}, "notes_on_the_results": {"notes": ["Relaxing moves the nearest atom, Be, by 0.07 Å outwards.", "The crystal's gap in r²SCAN is 6.74 eV, and the vacancy leaves 1.0 electrons in it, about 5.0 eV above the valence band.", "A learned potential (PET-OMat) gave DFT its first guess, and found no other low minimum by pushing the atoms around this vacancy."]}, "run_times": {"this_property": ["The learned potential PET-OMat, relaxations of a supercell with a vacancy (125 atoms, 1 defect position): 2.0 min on 16 vCPUs (Intel Xeon).", "r²SCAN relaxation in a fixed cell, 3 runs (4 k-points): from 25 s (126 atoms, 4 steps) to 55 s (125 atoms, spin-polarised, 5 steps) on 16 vCPUs (AMD EPYC), summing to 1.9 min.", "r²SCAN single point, 4 runs (125 atoms, spin-polarised): from 32 s (4 k-points) to 81 s (12 k-points) on 16 vCPUs (AMD EPYC), summing to 3.0 min.", "r²SCAN single point, 2 runs (18 atoms): 12 s (28 k-points) and 27 s (84 k-points) on 4 vCPUs (Intel Xeon).", "Together these used 1.9 vCPU-hours.", "Its runs, timed or not, include those on the perfect crystal, but not any shared ones behind its element's energy."]}}